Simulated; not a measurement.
{"reaction": "InCp + H2O → In(OH) + CpH", "what": "Exchange of Cp in (cyclopentadienyl)indium with H2O, in the gas", "ligands": {"Cp": "cyclopentadienyl", "OH": "hydroxo"}, "about": "Each species is calculated as one uncharged molecule in vacuum, in its lowest form found, whatever its form in a real solid, liquid or vapour. Molecules are chosen to fill series, and some have never been made.", "series": ["Exchange of Cp in MCp with H2O, in the gas", "Exchange of X in InX with H2O, in the gas", "Exchange of Cp in InCp with a co-reactant, in the gas"], "method": {"program": "The DFT code, in Gaussian basis sets, with all electrons and scalar relativity (X2C).", "structures": "Shapes, conformers and spins were searched with the learned potential OrbMol-v2. The lowest few of each spin were then relaxed in PBE0-D3(BJ), which also gave the harmonic vibrations. That used x2c-TZVPPall on C and H, and the energies' basis on other atoms.", "energies": "Single points on those structures, each with a search for lower electronic states, in x2c-TZVPPall (quadruple zeta from K on) with added diffuse functions, and with no counterpoise correction. Open shells are unrestricted, and so is a singlet where that lowers it. Each species has the spin that is lowest in ωB97M-V, which is the main method. ωB97M(2) is a double hybrid.", "CCSD(T)": "On restricted Hartree–Fock orbitals, in x2c-TZVPPall, plus MP2's change on going to x2c-QZVPPall with added diffuse functions. Hf to Hg instead have cc-pwCVTZ-PP and cc-pwCVQZ-PP, with core potentials. The valence is correlated, with any shells just under it, and the rest is frozen. It isn't extrapolated to a complete basis.", "thermal_terms": "An ideal gas at 1 bar, of rigid rotors with PBE0-D3(BJ)'s unscaled harmonic vibrations. The entropy of modes under about 100 cm⁻¹ is damped by Grimme's formula. Only one conformer counts, so entropies and free energies of floppy molecules are rough. All the methods share these terms, and the spin–orbit shift.", "charges_and_bond_orders": "Intrinsic charges and spin populations come from the DFT code's own form of intrinsic atomic orbitals, and bond orders are Wiberg–Mayer indices in similar orbitals.", "spin_orbit_coupling": "Its shift is that of self-consistent two-component PBE0, in a triple-zeta basis with spin–orbit core potentials on heavy atoms. A light degenerate radical has its first-order lowering instead, and a free F, Cl or Br atom has its hydride's shift plus that lowering (an atom's from the DFT code's built-in PBE atom)."}, "check_against_measurements": "This reaction counts as unchecked, as the check had too few cases like it. On 30 measured exchange enthalpies (nearly all the mean, per ligand, of replacing all of a centre's halides, methyls or hydrides with HF or water), ωB97M-V is off by a mean of 5 kJ/mol (11%), and passes the marks that were set beforehand.", "check_of_the_search": "Of 139 random reactions that were searched again, with 2.5 times the effort and other random starts, 0 of 263 species and 2 of 32 saddles came out over 4 kJ/mol lower. The largest fall in a barrier was 41 kJ/mol (13%). The reaction enthalpies moved by a mean of 0.1 kJ/mol (0.04%). That leaves out 1 whose repeat hadn't ended.", "products_less_reactants": {"enthalpy_at_298_K_kJ_per_mol": {"ωB97M-V": 67.1, "PBE0-D3(BJ)": 73.6, "r²SCAN-D4": 70.0, "ωB97M(2)": 73.4, "CCSD(T)": 71.4}, "agreement": "The 5 values agree on its sign. They span 7 kJ/mol, or 10% of ωB97M-V's.", "its_parts_kJ_per_mol": {"ωB97M-V electronic energy": 70.5, "spin–orbit shift": -0.1, "PBE0-D3(BJ) zero-point energy": -1.1, "heating to 298 K": -2.2}, "PBE0-D3(BJ)_entropy_at_298_K_J_per_mol_K": 28, "ωB97M-V_Gibbs_energy_at_1_bar_kJ_per_mol": {"298 K": 59, "500 K": 53, "700 K": 48}, "D3(BJ)_dispersion's_part_of_PBE0's_value_kJ_per_mol": 2.9}, "barrier": {"path": "One step, in the reactant's spin, in which one molecule of the co-reactant binds to the centre, and passes a hydrogen to the leaving ligand's donor atom. No other mechanism was searched, and one may be faster. Any complex of the two reactants isn't calculated here. Where a Lewis acid meets a base such as NH3 or H2O, the barrier from their complex can be higher by 100 kJ/mol or more.", "search": "It's the lowest found in 16 tries with the learned potential OrbMol-v2, refined in PBE0-D3(BJ). Only the potential's own saddle, which lies close by, was followed downhill to both sides.", "check_against_measurements": "This kind of step is unchecked, as the check had no such case. A check on 9 measured activation energies (of β-hydride elimination from alkyls of B, Al and Ga, and of the decay of SiH4, Si2H6 and GeH4) missed its marks, as only 5 gave a saddle in PBE0. With ωB97M-V added for such saddles, 9 of the same cases give one, and ωB97M-V is off by a mean of 10 kJ/mol (6.3%), and most on Si2H6, whose saddle lies under its products. Its changes between like molecules are 83% off, and too few are clear for a verdict.", "from_the_separate_reactants_to_the_saddle_without_tunnelling": {"enthalpy_at_298_K_kJ_per_mol": {"ωB97M-V": 69.0, "PBE0-D3(BJ)": 55.7, "r²SCAN-D4": 45.7, "ωB97M(2)": 73.6, "CCSD(T)": 73.5}, "agreement": "The 5 values agree on its sign. They span 28 kJ/mol, or 41% of ωB97M-V's.", "its_parts_kJ_per_mol": {"ωB97M-V electronic energy": 79.5, "spin–orbit shift": 0.0, "PBE0-D3(BJ) zero-point energy": -6.1, "heating to 298 K": -4.4}, "PBE0-D3(BJ)_entropy_at_298_K_J_per_mol_K": -128, "ωB97M-V_Gibbs_energy_at_1_bar_kJ_per_mol": {"298 K": 107, "500 K": 134, "700 K": 161}, "D3(BJ)_dispersion's_part_of_PBE0's_value_kJ_per_mol": -12.0}, "saddle_in_PBE0-D3(BJ)": {"imaginary_wavenumber_cm⁻¹": 883, "breaking": [{"bond": "O–H", "length_Å": 1.362, "order": 0.31}, {"bond": "In–C", "length_Å": 3.507, "order": 0.03}], "forming": [{"bond": "C–H", "length_Å": 1.296, "order": 0.49}, {"bond": "In–O", "length_Å": 2.164, "order": 0.57}], "moving_hydrogen's_intrinsic_charge_e": 0.28, "centre's_intrinsic_charge_e": 0.48, "atoms_Å": "In 0.000 0.000 0.000; C -0.072 2.978 -1.851; C -0.959 2.062 -2.540; C -0.271 0.912 -2.824; C 1.103 1.093 -2.414; C 1.234 2.355 -1.888; H -0.203 4.055 -1.885; H -2.009 2.237 -2.727; H -0.671 0.026 -3.298; H 1.899 0.373 -2.551; H 2.140 2.792 -1.493; O -0.524 2.022 0.564; H -0.366 2.661 -0.629; H -1.406 2.175 0.912"}}, "rates": {"method": "Transition-state theory for this one path, with no tunnelling or recrossing, for a free precursor molecule in 100 Pa of the co-reactant. It's capped where the step or its reverse would outrun the collisions of hard spheres 5 Å across. Where the two bind by over about 90 kJ/mol, most of the precursor can be held as their complex, and reacts more slowly than this. It's the forward rate alone, in the high-pressure limit, so a small molecule at a reactor's pressure can be far slower, and a surface far faster. The rates aren't checked against measurements, and an error of 10 kJ/mol changes one 8-fold at 300 °C. The methods share their entropies, whose error can be tenfold too, and isn't in the spread.", "200 °C": {"log10_of_the_rate_per_s": {"ωB97M-V": -4.4, "PBE0-D3(BJ)": -3.0, "r²SCAN-D4": -1.9, "ωB97M(2)": -4.9, "CCSD(T)": -4.9}, "spread_across_methods_in_powers_of_ten": 3.1, "in_ωB97M-V": {"set_by": "the saddle", "ΔH_kJ_per_mol": 69, "log10_of_the_prefactor_of_exp(−ΔH/RT)_per_s": 3.2}}, "300 °C": {"log10_of_the_rate_per_s": {"ωB97M-V": -3.1, "PBE0-D3(BJ)": -1.9, "r²SCAN-D4": -0.9, "ωB97M(2)": -3.5, "CCSD(T)": -3.5}, "spread_across_methods_in_powers_of_ten": 2.5, "in_ωB97M-V": {"set_by": "the saddle", "ΔH_kJ_per_mol": 70, "log10_of_the_prefactor_of_exp(−ΔH/RT)_per_s": 3.3}}, "400 °C": {"log10_of_the_rate_per_s": {"ωB97M-V": -2.1, "PBE0-D3(BJ)": -1.1, "r²SCAN-D4": -0.3, "ωB97M(2)": -2.5, "CCSD(T)": -2.4}, "spread_across_methods_in_powers_of_ten": 2.2, "in_ωB97M-V": {"set_by": "the saddle", "ΔH_kJ_per_mol": 71, "log10_of_the_prefactor_of_exp(−ΔH/RT)_per_s": 3.4}}}, "species": [{"species": "InCp", "name": "(cyclopentadienyl)indium", "formula": "C5H5In", "spin": "singlet", "spins_tried": ["singlet", "triplet"], "starts_relaxed": {"by the learned potential": 30, "by DFT, until clearly higher": 2}, "in_PBE0-D3(BJ)": {"bonds_to_the_centre": [{"ligand": "Cp", "count": 1, "binds": "by 5 of its 5 possible donor atoms", "distances_Å": {"In–C": [2.616, 2.616, 2.617, 2.617, 2.617]}, "sum_of_those_bonds'_orders": 1.14, "ligand's_intrinsic_charge_e": -0.36}], "centre's_charge_e": {"intrinsic": 0.35, "Bader": 0.53}, "dipole_moment_D": 0.94, "highest_filled_level_eV": -6.61, "orbital_gap_eV": 5.97, "zero_point_energy_kJ_per_mol": 217.6, "entropy_at_298_K_J_per_mol_K": 312, "strongest_harmonic_infrared_bands_[cm⁻¹,km/mol]": [[197, 11], [230, 40], [795, 212], [1035, 26], [1476, 10]], "atoms_Å": "In 0.000 0.000 0.000; C -0.103 2.133 -1.512; C -1.088 1.257 -2.020; C -0.431 0.138 -2.577; C 0.960 0.321 -2.413; C 1.163 1.555 -1.754; H -0.285 3.090 -1.045; H -2.154 1.428 -2.011; H -0.907 -0.698 -3.068; H 1.733 -0.349 -2.756; H 2.118 1.992 -1.506"}}, {"species": "H2O", "name": "water", "formula": "H2O", "smiles": "O", "spin": "singlet"}, {"species": "In(OH)", "name": "hydroxoindium", "formula": "HInO", "spin": "singlet", "spins_tried": ["singlet", "triplet"], "starts_relaxed": {"by the learned potential": 14, "by DFT, until clearly higher": 6}, "in_PBE0-D3(BJ)": {"bonds_to_the_centre": [{"ligand": "OH", "count": 1, "distances_Å": {"In–O": 2.022}, "bond_order": 0.86, "relaxed_force_constant_N_per_m": 235, "ligand's_intrinsic_charge_e": -0.54}], "centre's_charge_e": {"intrinsic": 0.55, "Bader": 0.71}, "dipole_moment_D": 1.95, "highest_filled_level_eV": -6.8, "orbital_gap_eV": 5.38, "zero_point_energy_kJ_per_mol": 29.4, "entropy_at_298_K_J_per_mol_K": 256, "strongest_harmonic_infrared_bands_[cm⁻¹,km/mol]": [[456, 91], [547, 93], [3920, 34]], "atoms_Å": "In 0.000 0.000 0.000; O -0.841 1.158 -1.429; H -0.394 1.818 -1.960"}}, {"species": "CpH", "name": "cyclopentadiene", "formula": "C5H6", "smiles": "C1=CCC=C1", "spin": "singlet"}], "run_times": ["search over shapes, conformers and spins, with the learned potential OrbMol-v2, 4 runs (3 to 11 atoms): 10 to 36 s each on 4 vCPUs (AMD EPYC, Intel Xeon).", "PBE0-D3(BJ) relaxations and vibrations, in the DFT code, 4 runs (3 to 11 atoms): 7 to 301 s each on 4 vCPUs (AMD EPYC).", "single points in four functionals, with PBE0's charges and bond orders, in the DFT code, 4 runs (3 to 11 atoms): 13 to 147 s each on 4 vCPUs (AMD EPYC).", "PBE0 single points without and with spin–orbit coupling, in the DFT code, 5 runs (3 to 14 atoms): 3 to 16 s each on 4 vCPUs (AMD EPYC).", "CCSD(T) in a triple-zeta basis, and MP2 in a quadruple-zeta one, in the DFT code, 2 runs (11 to 14 atoms): 46 to 110 s each on 16 vCPUs (AMD EPYC).", "CCSD(T) in a triple-zeta basis, and MP2 in a quadruple-zeta one, in the DFT code, 2 runs (3 atoms): 3 to 7 s each on 4 vCPUs (AMD EPYC).", "CCSD(T) in a triple-zeta basis, and MP2 in a quadruple-zeta one, in the DFT code (11 atoms): 24 s on 8 vCPUs (AMD EPYC).", "search for the saddle point, with the learned potential OrbMol-v2 (14 atoms): 207 s on 4 vCPUs (AMD EPYC).", "PBE0-D3(BJ) saddle search and vibrations, in the DFT code (14 atoms): 112 s on 8 vCPUs (AMD EPYC).", "single points in four functionals, with PBE0's charges and bond orders, in the DFT code (14 atoms): 118 s on 8 vCPUs (AMD EPYC)."]}